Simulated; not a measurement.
{"formula": "YAu3Zn2", "space_group": "P6_3/mmc", "property": "electric field gradients and quadrupole couplings", "method": {"name": "r²SCAN", "program": "dft", "known_error": "These runs use's own PAW data, which differ from the ground state's."}, "notes": ["The gradients are for atoms at rest. Vzz is the tensor's principal value of largest size. A coupling is the size of eQVzz/h, for the isotope's tabulated quadrupole moment Q (Stone, IAEA, INDC(NDS)-0833, 2021). A site's number counts its element's sites in the structure's order.", "Spin–orbit coupling is left out, which can move the gradients at and beside Au. In our tests it moved some heavy elements' by next to nothing, and Bi's in Bi₂Se₃ by over half."], "caution": "Some of these results are doubtful; see the notes after them.", "structure": {"cell": {"a": 4.465, "c": 12.87}, "sites": [["Y", "2b", 0, 0, 0.25], ["Au", "2a", 0, 0, 0], ["Au", "4f", "1/3", "2/3", 0.1303], ["Zn", "4f", "1/3", "2/3", 0.5806]], "relaxed_in": "r²SCAN", "starting_structure": "a calculated one from the Alexandria database"}, "values": {"sites": {"Y": {"Vzz_1e21_V_per_m2": -2.09, "asymmetry": 0.0}, "Au1": {"Vzz_1e21_V_per_m2": 3.59, "asymmetry": 0.0, "Vzz_axis": "along c", "isotope": "197Au", "quadrupole_coupling_size_MHz": 47.4, "highest_NQR_line_MHz": 23.7}, "Au2": {"Vzz_1e21_V_per_m2": 3.79, "asymmetry": 0.0, "Vzz_axis": "along c (towards a neighbouring Zn)", "isotope": "197Au", "quadrupole_coupling_size_MHz": 50.1, "highest_NQR_line_MHz": 25.1}, "Zn": {"Vzz_1e21_V_per_m2": 3.43, "asymmetry": 0.0, "isotope": "67Zn", "quadrupole_coupling_size_MHz": 10.1, "highest_NQR_line_MHz": 3.03}}}, "ground_state": {"method": "r²SCAN", "program": "dft", "energy_above_hull_meV_per_atom": 10, "magnetic_order": "none"}, "notes_on_the_results": {"notes": ["At Au2, a coarser mesh of k-points changes the gradient by 5%.", "By Löwdin's projections in the DFT code, Au1's d orbitals hold 9.76 electrons, and dxy + dx²−y² − (dxz + dyz)/2 − dz² is +0.02, with z along the axis of Vzz; Au2's d orbitals hold 9.69 electrons, and dxy + dx²−y² − (dxz + dyz)/2 − dz² is −0.01, with z along the axis of Vzz. These counts move charge from anions to cations, so they compare only between sites with like neighbours, and to about 0.03 electron. A positive imbalance makes Vzz more positive, but uneven p orbitals, which aren't counted, often outweigh it.", "The gradient at Au1 and Au2 is less sure than the known error says. Those of linear gold(I) were 11 to 38% too small, and those of square-planar gold(III) up to 1.9 mm/s off, most of all where the measured one is near zero.", "At Y and Zn, a coarser mesh of k-points may change the gradient by up to a quarter, or by 0.04 × 10²¹ V/m² where it is small."]}, "run_times": {"this_property": ["r²SCAN single point with electric field gradients (12 atoms, 980 k-points): 2.1 min on 4 vCPUs (Intel Xeon).", "r²SCAN single point with electric field gradients on a coarser k-mesh as a check (12 atoms, 484 k-points): 29 s on 4 vCPUs (Intel Xeon).", "r²SCAN single point (12 atoms, 484 k-points): 32 s on 4 vCPUs (AMD EPYC).", "Together these used 12 vCPU-minutes."]}}